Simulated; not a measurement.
{"formula": "VNi2Pt", "space_group": "I-4m2", "property": "Bader charges", "method": {"name": "r²SCAN, with Bader's analysis of the density", "program": "our DFT code", "known_error": "In our tests on over 100 crystals, our DFT code's and VASP's mean charges of an element differed by 0.01 e in the median, and by about 0.3 e at most, in perchlorates, where our DFT code's match a calculation with all the electrons."}, "notes": ["A Bader charge is not an oxidation state: in a salt it's usually smaller, and in an alloy it also counts how the atoms share the space.", "Our own script averages the atoms' charges, and gives any maximum of the density on a bond between two like atoms of a non-metal or metalloid to those atoms.", "Electrons between the atoms, as in an electride, count as an atom's unless the density has a maximum there.", "The values leave out spin–orbit coupling."], "caution": "The crystal's structure or ground state is in some doubt; see the notes after the results.", "structure": {"cell": {"a": 3.623, "c": 7.438}, "sites": [["V", "2a", 0, 0, 0], ["Ni", "2b", 0, 0, 0.5], ["Ni", "2c", 0, 0.5, 0.25], ["Pt", "2d", 0, 0.5, 0.75]], "relaxed_in": "r²SCAN", "starting_structure": "a calculated one from the Alexandria database"}, "values": {"mean_charges_e": {"V": 1.28, "Ni": -0.11, "Pt": -1.06}, "mean_basin_volumes_Å3": {"V": 9.0, "Ni": 11.1, "Pt": 17.6}}, "ground_state": {"method": "r²SCAN", "program": "our DFT code", "energy_above_hull_meV_per_atom": 0, "magnetic_order": "antiferromagnetic"}, "notes_on_the_results": {"notes": ["The remaining notes are on the crystal's structure and ground state.", "Only some starts reach its moments, and DFT often gives such a metal moments that the real one lacks, so this one's may not be real."]}, "run_times": {"this_property": ["Our DFT code, r²SCAN single point with Bader charges (8 atoms, 2,400 k-points, spin-polarised): 1.7 min on 16 vCPUs (AMD EPYC)."]}}